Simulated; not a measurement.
{"material": "amorphous SiO₂/largely crystalline HfO₂ with an oxide layer of 75% Ho and 25% Ce", "family": "dipole layers between amorphous silica and largely crystalline hafnia", "design": {"dopant": "Ho", "codopant": "Ce", "share": 25}, "added_cations_1e14_per_cm2": {"Ce": 1.81, "Ho": 5.44}, "method": "Learned potentials made this structure. NEP89 quenched the two films, and PET-MAD relaxed them, and then, with every mass set to 25 u, melted the middle of the stack at 5000 K, held it at 3200 K for 4.5 ps, cooled it to 1400 K in 9 ps and then to 100 K, and relaxed it. r²SCAN in our DFT code at 500 eV (PAW, Γ point, dipole correction) then relaxed it for up to 12 steps, towards 0.12 eV/Å. Atoms tagged 0 stayed where the potentials put them, and those tagged 2 moved as one body. The undoped stacks' and crystalline oxides' values were calculated beforehand in our DFT code, with the same PAW files. A threshold shift is the vacuum step of a blank, which is the same stack with a layer of HfO₂, less this stack's. The learned potential is poor for open 4f shells, so it melted Y in place of Ho, and only the DFT relaxation tells the two apart. There Ho is trivalent, with its 4f electrons held in the core, so their levels are left out of the gap.", "check_against_measurements": "This method missed its check: for six elements, differences between mean shifts were 0.32 V off, where 0.25 was allowed and predicting no change gives 0.44. That supports a large change's direction, and not its size. The other quantities are unchecked. No measured shift was compared for Ce. No measured shift was compared for Ho.", "limits": "There is no silicon channel, gate metal or fixed charge, and the layer was put at the interface by hand. The potentials have no explicit long-range electrostatics. PET-MAD's energies favour large dipoles more than r²SCAN's do, so it probably exaggerates differences between layers. The slab's free faces can set its gap. The melt's height is fixed by an assumed volume for each oxide, which the added thickness mostly repeats.", "note": "This is one small glass. Its step scatters from glass to glass by 0.6 to 1.2 V, depending on the layer, so only the mean of many is a prediction. A state's shares are as our DFT code divides it among the atoms, and another division would give other shares.", "caution": "Some of these results are doubtful; see the notes after them.", "zero_of_the_shifts": "The blank only adds HfO₂ to HfO₂, which should shift nothing, yet its vacuum step lies 0.26 ± 0.05 V from that of the stack with no layer, for an unknown cause. So the zero of these shifts is unsure by about that much, and those from the blank were mostly more negative than the measured ones.", "threshold_shift_of_all_cells_V": {"mean": -0.411, "standard_error": 0.067, "cells": 126, "mean_from_the_stack_with_no_layer": -0.133}, "r2SCAN": {"vacuum_step_hafnia_less_silica_eV": -0.562, "slab_gap_eV": 1.372, "highest_filled_state_shares": {"Si": 0.01, "O": 0.95, "Hf": 0.01, "Ho": 0.04, "Ce": 0.0}, "lowest_empty_state_shares": {"Si": 0.0, "O": 0.05, "Hf": 0.0, "Ho": 0.0, "Ce": 0.95}, "threshold_shift_V": -1.039, "largest_force_left_eV_per_angstrom": 0.097, "dopants": {"Ce": {"effective_coordination_number": 4.07, "oxygen_bond_angstrom": 2.157, "share_of_its_oxygens_on_Si": 0.62, "share_of_its_oxygens_on_Hf": 0.0}, "Ho": {"effective_coordination_number": 5.58, "oxygen_bond_angstrom": 2.248, "share_of_its_oxygens_on_Si": 0.37, "share_of_its_oxygens_on_Hf": 0.7}}, "Si_O_Si_bridges": 42, "oxygens_on_one_Si": 12, "O_O_bonds": 0}, "structure_from_the_learned_potentials": {"cell_angstrom": [10.5, 10.5, 29.0], "elements": "Si Si Si Si O Si O O O O O O O O Si O Si O O O O Si Si O Si O Si Si O Si O Si O O Si O O Si Si O Si O O O Si O Si O O O O O O O O Si O O O Si O O O O O O Si O O O Si O O O O Hf Hf Hf O O Hf O Hf O Hf O O Hf O O Hf Hf O O Hf Hf O O Hf Hf O O O O Hf O O Hf O Hf O O Hf O O O O O O O Hf O O O O Hf Hf O O O O O Hf Hf O O O O O O O O Hf Hf O Ho Ho Ho Ho Ho O O O O O O O Ce O O Ho O Ce O O", "tags": "101101010100101010011001100100000010100100011100110111110010110101011110122222222111122111122121111111221112212121212212111211212211122212122222111111111111111111111", "positions_angstrom": [[2.678, 9.275, 15.055], [0.029, 0.477, 6.26], [4.187, 1.151, 11.14], [1.385, 1.124, 9.941], [0.359, 4.674, 5.621], [3.367, 3.786, 15.428], [9.82, 3.483, 7.643], [3.536, 2.16, 15.467], [0.684, 6.24, 7.83], [6.982, 4.762, 12.899], [0.181, 1.954, 5.608], [3.672, 9.9, 7.912], [10.149, 7.534, 10.107], [10.15, 7.222, 5.632], [4.396, 3.896, 9.54], [7.643, 7.976, 5.71], [10.279, 6.216, 9.15], [6.54, 6.491, 7.508], [8.519, 3.264, 5.34], [4.83, 0.006, 10.169], [0.926, 8.502, 12.242], [5.299, 6.483, 8.52], [2.772, 0.63, 7.311], [1.177, 5.84, 14.34], [8.657, 10.459, 11.367], [7.267, 3.893, 7.562], [9.726, 9.904, 8.781], [2.16, 5.311, 13.24], [4.418, 3.445, 8.011], [9.18, 8.419, 6.136], [9.658, 9.838, 5.461], [4.358, 3.107, 6.441], [4.987, 6.878, 5.429], [2.139, 1.494, 8.539], [1.464, 3.971, 10.642], [1.559, 10.446, 6.468], [3.113, 8.714, 13.54], [0.732, 6.16, 6.2], [6.57, 6.749, 5.92], [5.126, 7.98, 9.163], [3.713, 6.039, 6.092], [9.44, 8.628, 7.755], [3.912, 6.239, 7.696], [2.883, 4.249, 9.975], [4.126, 9.236, 9.439], [2.705, 6.492, 12.217], [8.556, 4.02, 8.517], [9.779, 0.637, 7.705], [4.702, 1.18, 12.649], [9.657, 6.544, 12.608], [2.232, 6.563, 5.699], [0.725, 2.577, 10.298], [5.324, 5.255, 9.624], [8.876, 8.943, 12.041], [4.796, 2.64, 10.542], [9.999, 7.827, 11.725], [7.074, 5.351, 5.269], [8.817, 5.601, 8.84], [8.294, 3.425, 9.996], [9.993, 3.36, 6.032], [0.43, 5.123, 10.167], [2.568, 0.978, 11.058], [3.708, 4.437, 5.744], [0.626, 10.197, 9.613], [3.584, 1.677, 6.352], [1.449, 4.178, 12.252], [7.146, 3.866, 5.938], [3.398, 4.492, 13.955], [3.114, 8.643, 10.667], [8.495, 10.123, 9.776], [2.541, 8.112, 12.125], [5.812, 2.971, 5.707], [9.614, 10.416, 17.84], [0.864, 6.606, 23.678], [7.867, 6.605, 23.671], [4.367, 10.486, 22.2], [6.116, 2.651, 23.301], [7.866, 10.488, 22.202], [6.116, 4.122, 21.908], [9.619, 6.65, 21.715], [9.616, 2.65, 23.307], [9.379, 8.976, 15.027], [4.427, 9.443, 18.167], [2.134, 0.493, 17.699], [9.733, 1.216, 19.51], [6.118, 6.649, 21.715], [9.617, 4.122, 21.917], [4.406, 4.518, 18.35], [4.322, 0.369, 19.959], [4.4, 5.558, 20.082], [0.821, 9.126, 17.969], [7.867, 5.236, 22.198], [7.862, 3.798, 23.728], [0.938, 5.524, 20.109], [0.867, 5.238, 22.203], [7.712, 4.272, 18.394], [8.149, 2.25, 18.606], [8.029, 7.914, 19.31], [1.538, 1.695, 16.141], [2.414, 1.414, 19.615], [0.767, 2.569, 19.915], [1.878, 3.762, 16.142], [2.613, 1.402, 21.718], [2.615, 9.374, 21.917], [8.782, 1.774, 16.509], [0.874, 0.014, 19.965], [2.706, 8.448, 18.184], [0.864, 10.488, 22.204], [6.118, 1.399, 21.718], [6.238, 7.048, 19.532], [2.613, 6.653, 21.72], [7.899, 3.619, 16.428], [4.366, 5.237, 22.199], [2.737, 5.682, 18.117], [4.368, 6.603, 23.673], [7.348, 0.623, 11.99], [9.615, 9.373, 21.912], [4.367, 3.796, 23.726], [5.48, 0.712, 17.748], [6.117, 9.371, 21.911], [6.233, 1.361, 19.513], [7.866, 0.302, 20.11], [7.823, 5.45, 20.101], [0.866, 1.356, 23.678], [4.595, 4.469, 16.248], [9.655, 6.722, 19.509], [2.616, 2.65, 23.304], [1.518, 8.483, 15.869], [7.865, 9.047, 23.728], [0.863, 9.048, 23.729], [10.003, 7.653, 17.498], [0.051, 2.292, 17.535], [2.657, 6.977, 19.648], [2.615, 7.901, 23.305], [4.367, 9.045, 23.727], [0.866, 3.799, 23.731], [1.91, 0.199, 14.712], [7.866, 1.356, 23.677], [4.502, 8.105, 19.818], [4.366, 1.354, 23.672], [2.616, 4.123, 21.914], [9.616, 1.402, 21.721], [6.117, 7.899, 23.301], [9.615, 7.9, 23.301], [5.912, 3.281, 19.134], [10.118, 6.999, 15.265], [6.692, 4.961, 15.135], [1.055, 4.174, 18.361], [8.05, 8.741, 16.894], [5.376, 0.883, 15.501], [7.492, 0.364, 16.005], [10.237, 1.564, 15.137], [7.957, 6.61, 15.691], [4.038, 9.574, 15.925], [3.118, 2.992, 18.639], [6.21, 5.62, 18.005], [0.781, 7.973, 19.658], [6.553, 2.537, 12.542], [5.997, 8.357, 17.779], [8.803, 2.927, 12.96], [10.39, 10.346, 13.767], [6.214, 2.665, 14.545], [8.995, 4.511, 11.894], [10.006, 0.69, 11.816], [9.547, 5.111, 18.224]]}, "structure_after_r2SCAN": {"cell_angstrom": [10.5, 10.5, 29.0], "elements": "Si Si Si Si O Si O O O O O O O O Si O Si O O O O Si Si O Si O Si Si O Si O Si O O Si O O Si Si O Si O O O Si O Si O O O O O O O O Si O O O Si O O O O O O Si O O O Si O O O O Hf Hf Hf O O Hf O Hf O Hf O O Hf O O Hf Hf O O Hf Hf O O Hf Hf O O O O Hf O O Hf O Hf O O Hf O O O O O O O Hf O O O O Hf Hf O O O O O Hf Hf O O O O O O O O Hf Hf O Ho Ho Ho Ho Ho O O O O O O O Ce O O Ho O Ce O O", "tags": "101101010100101010011001100100000010100100011100110111110010110101011110122222222111122111122121111111221112212121212212111211212211122212122222111111111111111111111", "positions_angstrom": [[3.057, 9.331, 14.666], [0.029, 0.477, 6.26], [4.226, 1.142, 11.125], [1.372, 1.096, 9.951], [0.359, 4.674, 5.621], [3.773, 3.803, 14.994], [9.82, 3.483, 7.643], [3.974, 2.196, 15.124], [0.684, 6.24, 7.83], [7.287, 4.897, 12.642], [0.181, 1.954, 5.608], [3.672, 9.9, 7.912], [10.167, 7.535, 10.07], [10.15, 7.222, 5.632], [4.405, 3.914, 9.517], [7.643, 7.976, 5.71], [10.269, 6.217, 9.132], [6.54, 6.491, 7.508], [8.519, 3.264, 5.34], [4.862, 0.012, 10.134], [1.086, 8.475, 12.114], [5.299, 6.483, 8.52], [2.772, 0.63, 7.311], [1.56, 5.914, 14.155], [8.747, 10.494, 11.343], [7.267, 3.893, 7.562], [9.726, 9.904, 8.781], [2.394, 5.298, 12.993], [4.418, 3.445, 8.011], [9.18, 8.419, 6.136], [9.658, 9.838, 5.461], [4.358, 3.107, 6.441], [4.987, 6.878, 5.429], [2.139, 1.494, 8.539], [1.498, 3.968, 10.539], [1.559, 10.446, 6.468], [3.422, 8.639, 13.199], [0.732, 6.16, 6.2], [6.57, 6.749, 5.92], [5.203, 8.002, 9.116], [3.713, 6.039, 6.092], [9.44, 8.628, 7.755], [3.912, 6.239, 7.696], [2.893, 4.293, 9.879], [4.19, 9.251, 9.36], [2.834, 6.431, 11.877], [8.556, 4.02, 8.517], [9.779, 0.637, 7.705], [4.873, 1.179, 12.574], [9.844, 6.564, 12.584], [2.232, 6.563, 5.699], [0.746, 2.59, 10.227], [5.341, 5.259, 9.627], [9.037, 8.991, 11.994], [4.78, 2.653, 10.504], [10.112, 7.841, 11.679], [7.074, 5.351, 5.269], [8.817, 5.601, 8.84], [8.308, 3.426, 10.006], [9.993, 3.36, 6.032], [0.454, 5.125, 10.119], [2.595, 0.971, 11.055], [3.708, 4.437, 5.744], [0.665, 10.15, 9.545], [3.584, 1.677, 6.352], [1.512, 4.158, 12.154], [7.146, 3.866, 5.938], [3.712, 4.452, 13.488], [3.103, 8.635, 10.436], [8.496, 10.141, 9.767], [2.678, 8.046, 11.889], [5.812, 2.971, 5.707], [10.03, 10.514, 17.343], [1.314, 6.685, 23.156], [8.318, 6.685, 23.148], [4.817, 10.566, 21.678], [6.566, 2.731, 22.778], [8.317, 10.568, 21.68], [6.566, 4.201, 21.386], [10.069, 6.73, 21.193], [10.066, 2.73, 22.785], [9.748, 9.032, 14.693], [4.851, 9.505, 17.689], [2.572, 0.553, 17.237], [10.167, 1.33, 18.978], [6.568, 6.729, 21.193], [10.067, 4.202, 21.394], [4.828, 4.58, 17.867], [4.766, 0.45, 19.445], [4.863, 5.638, 19.564], [1.243, 9.239, 17.565], [8.317, 5.316, 21.675], [8.313, 3.878, 23.206], [1.37, 5.596, 19.591], [1.317, 5.318, 21.681], [8.155, 4.359, 17.882], [8.565, 2.345, 18.063], [8.438, 7.992, 18.856], [1.962, 1.748, 15.71], [2.861, 1.497, 19.119], [1.228, 2.657, 19.411], [2.28, 3.8, 15.686], [3.063, 1.482, 21.196], [3.066, 9.454, 21.394], [9.184, 1.907, 15.97], [1.299, 0.102, 19.442], [3.124, 8.513, 17.703], [1.315, 10.568, 21.681], [6.568, 1.478, 21.195], [6.654, 7.115, 19.012], [3.063, 6.732, 21.197], [8.316, 3.76, 15.898], [4.817, 5.317, 21.677], [3.16, 5.74, 17.632], [4.818, 6.683, 23.151], [7.476, 0.666, 12.014], [10.066, 9.453, 21.389], [4.817, 3.876, 23.204], [5.93, 0.746, 17.226], [6.567, 9.45, 21.389], [6.668, 1.436, 18.979], [8.315, 0.407, 19.578], [8.27, 5.514, 19.573], [1.316, 1.436, 23.156], [4.937, 4.613, 15.771], [10.089, 6.798, 19.008], [3.066, 2.73, 22.781], [1.847, 8.621, 15.47], [8.315, 9.127, 23.206], [1.313, 9.128, 23.207], [10.388, 7.778, 17.11], [0.451, 2.378, 17.065], [3.081, 7.047, 19.141], [3.065, 7.981, 22.782], [4.817, 9.125, 23.205], [1.317, 3.878, 23.208], [2.364, 0.268, 14.263], [8.317, 1.436, 23.155], [4.934, 8.183, 19.332], [4.816, 1.434, 23.15], [3.067, 4.203, 21.392], [10.066, 1.481, 21.199], [6.567, 7.979, 22.778], [10.066, 7.98, 22.779], [6.344, 3.352, 18.624], [10.446, 7.061, 14.994], [7.004, 5.166, 14.859], [1.487, 4.239, 17.874], [8.46, 8.9, 16.503], [5.771, 0.878, 14.959], [7.903, 0.5, 15.489], [10.694, 1.614, 14.688], [8.318, 6.746, 15.38], [4.445, 9.599, 15.478], [3.552, 3.056, 18.124], [6.634, 5.667, 17.454], [1.217, 8.052, 19.22], [6.696, 2.69, 12.227], [6.414, 8.412, 17.289], [8.93, 2.9, 12.984], [10.807, 10.344, 13.488], [6.387, 2.843, 14.193], [9.284, 4.464, 11.937], [10.151, 0.732, 11.622], [10.001, 5.193, 17.689]]}, "notes_on_the_results": {"known_limit": "Where our DFT code holds a lanthanide's 4f shell in the core, it uses pslibrary's PAW files with an added f projector. That projector was set by agreement with VASP, so a repeat in VASP isn't wholly independent. "}, "run_times": ["melt and quench of 2 cells with the learned potential PET-MAD, 64 runs (165 atoms): 2,097 to 5,542 s each on 4 vCPUs (AMD EPYC, Intel Xeon).", "r²SCAN relaxation in our DFT code, 128 runs (165 atoms): 341 to 6,477 s each on 16 vCPUs (AMD EPYC, Intel Xeon).", "HSE06 single point in our DFT code, 4 runs (165 atoms): 601 to 777 s each on 16 vCPUs (AMD EPYC)."]}